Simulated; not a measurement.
{"formula": "SrAuCrTe3", "space_group": "P2_1/m", "property": "band gap", "method": {"name": "HSE06, without phonons or spin–orbit coupling", "program": "dft", "known_error": "In our tests on 44 magnetic insulators of 3d metals, HSE06 missed the measured gap, mostly an edge of absorption, by 0.7 eV on average, and was usually too wide."}, "notes": ["Whether the gap is direct is judged in the zone of the magnetic cell, which is twice as large as the crystal's primitive cell and folds its bands.", "Spin–orbit coupling, which is left out, may narrow or close this gap.", "In our tests on 257 tellurides, it took 0.2 eV off the gap in the median, and up to 0.6.", "HSE06 can open a false gap in a magnetic chalcogenide, pnictide or intermetallic compound of V, Cr, Fe, Co or Ni that is really a metal, or make a real gap far too wide: in one of our tests three times the measured one.", "HSE06 with spin–orbit coupling isn't set up here for magnets.", "The remaining notes are on the crystal's structure and ground state.", "r²SCAN+rVV10 can give a metal moments that are too large, or that the real one lacks, and can choose the wrong order."], "caution": "The crystal's structure or ground state is in some doubt; see the notes after the results.", "values": {"band_gap_eV": 0.24, "gap_type": "indirect", "least_direct_gap_eV": 0.29, "band_gap_with_spin_orbit_eV": null}, "structure": {"cell": {"a": 8.181, "b": 4.237, "c": 9.631, "beta": 101.91}, "sites": [["Sr", "2e", 0.1875, 0.25, 0.2715], ["Au", "2e", 0.0734, 0.25, 0.5857], ["Cr", "2e", 0.662, 0.25, 0.1511], ["Te", "2e", 0.1204, 0.25, 0.8788], ["Te", "2e", 0.5629, 0.25, 0.8607], ["Te", "2e", 0.7082, 0.25, 0.4509]], "relaxed_in": "r²SCAN+rVV10", "starting_structure": "a calculated one from the Open Quantum Materials Database"}, "ground_state": {"method": "r²SCAN+rVV10", "program": "dft", "energy_above_hull_meV_per_atom": 85, "band_gap_eV": 0.0, "band_gap_with_spin_orbit_eV": 0.0, "magnetic_order": "antiferromagnetic"}, "notes_on_the_results": {"notes": ["The remaining notes are on the crystal's structure and ground state.", "The ground state's bands, in r²SCAN+rVV10, touch or overlap only slightly, and that functional can close a real gap."]}, "run_times": {"this_property": ["HSE06 single point with band energies, 4 runs (24 atoms, 18 k-points, spin-polarised): from 76 s (bands at 5 k-points) to 96 s (bands at 8 k-points) on 32 vCPUs (AMD EPYC), summing to 5.7 min.", "PBEsol+U single point, 6 runs (24 atoms, 6 k-points, spin-polarised): 18 to 29 s each on 4 vCPUs (AMD EPYC), summing to 2.5 min.", "PBEsol+U search for the lowest filling of the orbitals (24 atoms, 6 k-points, spin-polarised, light settings): 21 s on 4 vCPUs (AMD EPYC).", "Together these used 3.2 vCPU-hours."]}}